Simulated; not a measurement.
{"series": "Responses to fields and strains: HfO2 with n V on cation sites and n N on anion sites, in a cell of 32 formula units, stress-free", "what_changes": "the number n", "about": "These values are gathered from the members' own records, and the series may have further members that aren't given here. A pair of members is compared in the methods that have both. The methods disagree on it if two put it in opposite orders, each by more than any stated margin, and it's otherwise too close to tell if one is within that margin. Signs are counted likewise. A percentage is null where the mean size is within the margin. Agreement between methods doesn't show that they're right.", "quantities": [{"quantity": "the polar phase's mean static permittivity", "methods_and_checks": ["DFT, for one domain at 0 K, from structures that the learned potential PET-MAD proposed. Each functional has its own relaxations. Against measurements, the static permittivity of stress-free cells in r²SCAN+rVV10 had errors of −31 to +145% (8 values) in HfO2 and its alloys and −11 to +27% (6 values) in ZrO2 and its alloys."], "members": [{"member": "n = 0 (Hf32O64)", "r²SCAN+rVV10": 20.9, "r²SCAN": 21.6, "PBEsol": 22.3, "LDA": 21.1, "HSE06": 20.8}, {"member": "n = 1 (Hf31VO63N)", "r²SCAN+rVV10": 22.2, "r²SCAN": 22.7, "PBEsol": 24.0, "LDA": 22.2, "HSE06": 21.6}, {"member": "n = 2 (Hf30V2O62N2)", "r²SCAN+rVV10": 23.0, "r²SCAN": 23.7, "PBEsol": 24.9, "LDA": 23.3, "HSE06": 22.6}, {"member": "n = 4 (Hf28V4O60N4)", "r²SCAN+rVV10": 25.5, "r²SCAN": 25.9, "PBEsol": 26.7, "LDA": 28.4, "HSE06": 25.5}], "agreement": {"margin": 0.3, "all methods": {"on_each_member's_sign": {"agree": 4, "disagree": 0}, "on_each_pair's_order": {"agree": 6, "disagree": 0}}, "r²SCAN against r²SCAN+rVV10": {"on_each_member's_sign": {"agree": 4, "disagree": 0}, "on_each_pair's_order": {"agree": 6, "disagree": 0}, "mean_difference": 0.575, "mean_absolute_difference_as_percent_of_the_mean_size": 2.5, "mean_absolute_difference_in_changes_between_members_as_percent_of_their_mean_size": 7.5}, "PBEsol against r²SCAN+rVV10": {"on_each_member's_sign": {"agree": 4, "disagree": 0}, "on_each_pair's_order": {"agree": 6, "disagree": 0}, "mean_difference": 1.58, "mean_absolute_difference_as_percent_of_the_mean_size": 6.9, "mean_absolute_difference_in_changes_between_members_as_percent_of_their_mean_size": 17.1}, "LDA against r²SCAN+rVV10": {"on_each_member's_sign": {"agree": 4, "disagree": 0}, "on_each_pair's_order": {"agree": 6, "disagree": 0}, "mean_difference": 0.85, "mean_absolute_difference_as_percent_of_the_mean_size": 3.7, "mean_absolute_difference_in_changes_between_members_as_percent_of_their_mean_size": 60.3}, "HSE06 against r²SCAN+rVV10": {"on_each_member's_sign": {"agree": 4, "disagree": 0}, "on_each_pair's_order": {"agree": 6, "disagree": 0}, "mean_difference": -0.275, "mean_absolute_difference_as_percent_of_the_mean_size": 1.2, "mean_absolute_difference_in_changes_between_members_as_percent_of_their_mean_size": 14.4}}}, {"quantity": "the polar phase's e33, in C/m²", "methods_and_checks": ["DFT, for one domain at 0 K, from structures that the learned potential PET-MAD proposed. Each functional has its own relaxations. Signs are for an axis along the polarisation, as counted from the fluorite structure. This quantity wasn't checked against measurements in HfO2 or ZrO2."], "members": [{"member": "n = 0 (Hf32O64)", "r²SCAN+rVV10": -1.4, "r²SCAN": -1.27, "PBEsol": -1.34, "LDA": -1.47, "HSE06": -1.3}, {"member": "n = 1 (Hf31VO63N)", "r²SCAN+rVV10": -1.65, "r²SCAN": -1.41, "PBEsol": -1.72, "LDA": -1.67, "HSE06": -1.37}, {"member": "n = 2 (Hf30V2O62N2)", "r²SCAN+rVV10": -1.71, "r²SCAN": -1.49, "PBEsol": -1.78, "LDA": -1.92, "HSE06": -1.43}, {"member": "n = 4 (Hf28V4O60N4)", "r²SCAN+rVV10": -1.99, "r²SCAN": -2.0, "PBEsol": -1.88, "LDA": -2.65, "HSE06": -2.28}], "agreement": {"margin": 0.015, "all methods": {"on_each_member's_sign": {"agree": 4, "disagree": 0}, "on_each_pair's_order": {"agree": 6, "disagree": 0}}, "r²SCAN against r²SCAN+rVV10": {"on_each_member's_sign": {"agree": 4, "disagree": 0}, "on_each_pair's_order": {"agree": 6, "disagree": 0}, "mean_difference": 0.145, "mean_absolute_difference_as_percent_of_the_mean_size": 8.9, "mean_absolute_difference_in_changes_between_members_as_percent_of_their_mean_size": 45.9}, "PBEsol against r²SCAN+rVV10": {"on_each_member's_sign": {"agree": 4, "disagree": 0}, "on_each_pair's_order": {"agree": 6, "disagree": 0}, "mean_difference": 0.0075, "mean_absolute_difference_as_percent_of_the_mean_size": 4.6, "mean_absolute_difference_in_changes_between_members_as_percent_of_their_mean_size": 36.6}, "LDA against r²SCAN+rVV10": {"on_each_member's_sign": {"agree": 4, "disagree": 0}, "on_each_pair's_order": {"agree": 6, "disagree": 0}, "mean_difference": -0.24, "mean_absolute_difference_as_percent_of_the_mean_size": 14.2, "mean_absolute_difference_in_changes_between_members_as_percent_of_their_mean_size": 112.6}, "HSE06 against r²SCAN+rVV10": {"on_each_member's_sign": {"agree": 4, "disagree": 0}, "on_each_pair's_order": {"agree": 6, "disagree": 0}, "mean_difference": 0.0925, "mean_absolute_difference_as_percent_of_the_mean_size": 14.1, "mean_absolute_difference_in_changes_between_members_as_percent_of_their_mean_size": 103.3}}}, {"quantity": "the polar phase's d33 with its plane clamped, in pm/V", "methods_and_checks": ["DFT, for one domain at 0 K, from structures that the learned potential PET-MAD proposed. Each functional has its own relaxations. Signs are for an axis along the polarisation, as counted from the fluorite structure. This quantity wasn't checked against measurements in HfO2 or ZrO2."], "members": [{"member": "n = 0 (Hf32O64)", "r²SCAN+rVV10": -3.42, "r²SCAN": -3.1, "PBEsol": -3.42, "LDA": -3.64, "HSE06": -3.11}, {"member": "n = 1 (Hf31VO63N)", "r²SCAN+rVV10": -4.28, "r²SCAN": -3.54, "PBEsol": -4.83, "LDA": -4.3, "HSE06": -3.38}, {"member": "n = 2 (Hf30V2O62N2)", "r²SCAN+rVV10": -4.51, "r²SCAN": -3.83, "PBEsol": -5.02, "LDA": -5.07, "HSE06": -3.64}, {"member": "n = 4 (Hf28V4O60N4)", "r²SCAN+rVV10": -5.38, "r²SCAN": -5.64, "PBEsol": -5.35, "LDA": -8.73, "HSE06": -6.61}], "agreement": {"margin": 0.05, "all methods": {"on_each_member's_sign": {"agree": 4, "disagree": 0}, "on_each_pair's_order": {"agree": 6, "disagree": 0}}, "r²SCAN against r²SCAN+rVV10": {"on_each_member's_sign": {"agree": 4, "disagree": 0}, "on_each_pair's_order": {"agree": 6, "disagree": 0}, "mean_difference": 0.37, "mean_absolute_difference_as_percent_of_the_mean_size": 11.4, "mean_absolute_difference_in_changes_between_members_as_percent_of_their_mean_size": 55.0}, "PBEsol against r²SCAN+rVV10": {"on_each_member's_sign": {"agree": 4, "disagree": 0}, "on_each_pair's_order": {"agree": 6, "disagree": 0}, "mean_difference": -0.257, "mean_absolute_difference_as_percent_of_the_mean_size": 6.2, "mean_absolute_difference_in_changes_between_members_as_percent_of_their_mean_size": 36.8}, "LDA against r²SCAN+rVV10": {"on_each_member's_sign": {"agree": 4, "disagree": 0}, "on_each_pair's_order": {"agree": 6, "disagree": 0}, "mean_difference": -1.04, "mean_absolute_difference_as_percent_of_the_mean_size": 23.6, "mean_absolute_difference_in_changes_between_members_as_percent_of_their_mean_size": 169.1}, "HSE06 against r²SCAN+rVV10": {"on_each_member's_sign": {"agree": 4, "disagree": 0}, "on_each_pair's_order": {"agree": 6, "disagree": 0}, "mean_difference": 0.212, "mean_absolute_difference_as_percent_of_the_mean_size": 18.8, "mean_absolute_difference_in_changes_between_members_as_percent_of_their_mean_size": 113.7}}}, {"quantity": "the tetragonal phase's mean static permittivity", "methods_and_checks": ["DFT, for one domain at 0 K, from structures that the learned potential PET-MAD proposed. Each functional has its own relaxations. Against measurements, the static permittivity of stress-free cells in r²SCAN+rVV10 had errors of −31 to +145% (8 values) in HfO2 and its alloys and −11 to +27% (6 values) in ZrO2 and its alloys."], "members": [{"member": "n = 0 (Hf32O64)", "r²SCAN+rVV10": 79.6, "r²SCAN": 122.1, "PBEsol": 85.4, "LDA": 56.2, "HSE06": 81.3}, {"member": "n = 1 (Hf31VO63N)", "note": "In every method the tetragonal cell has distorted with the cell's own period, and only 32 to 48% of the Hf and Zr that could have eight bonds keep them. That can halve its permittivity.", "r²SCAN+rVV10": 29.2, "r²SCAN": 29.2, "PBEsol": 29.5, "LDA": 28.9, "HSE06": 27.2}, {"member": "n = 2 (Hf30V2O62N2)", "note": "In every method the tetragonal cell has distorted with the cell's own period, and only 50 to 73% of the Hf and Zr that could have eight bonds keep them. That can halve its permittivity.", "r²SCAN+rVV10": 146.5, "r²SCAN": 46.8, "PBEsol": 46.3, "LDA": 62.5, "HSE06": 41.1}, {"member": "n = 4 (Hf28V4O60N4)", "note": "In every method the tetragonal cell has distorted with the cell's own period, and only 39 to 43% of the Hf and Zr that could have eight bonds keep them. That can halve its permittivity.", "r²SCAN+rVV10": 34.3, "r²SCAN": 35.6, "PBEsol": 34.6, "LDA": 31.7, "HSE06": 34.8}], "agreement": {"margin": 0.6, "all methods": {"on_each_member's_sign": {"agree": 4, "disagree": 0}, "on_each_pair's_order": {"agree": 5, "disagree": 1}}, "r²SCAN against r²SCAN+rVV10": {"on_each_member's_sign": {"agree": 4, "disagree": 0}, "on_each_pair's_order": {"agree": 5, "disagree": 1}, "mean_difference": -14.0, "mean_absolute_difference_as_percent_of_the_mean_size": 49.6, "mean_absolute_difference_in_changes_between_members_as_percent_of_their_mean_size": 107.7}, "PBEsol against r²SCAN+rVV10": {"on_each_member's_sign": {"agree": 4, "disagree": 0}, "on_each_pair's_order": {"agree": 5, "disagree": 1}, "mean_difference": -23.4, "mean_absolute_difference_as_percent_of_the_mean_size": 36.8, "mean_absolute_difference_in_changes_between_members_as_percent_of_their_mean_size": 80.1}, "LDA against r²SCAN+rVV10": {"on_each_member's_sign": {"agree": 4, "disagree": 0}, "on_each_pair's_order": {"agree": 6, "disagree": 0}, "mean_difference": -27.6, "mean_absolute_difference_as_percent_of_the_mean_size": 38.1, "mean_absolute_difference_in_changes_between_members_as_percent_of_their_mean_size": 68.5}, "HSE06 against r²SCAN+rVV10": {"on_each_member's_sign": {"agree": 4, "disagree": 0}, "on_each_pair's_order": {"agree": 5, "disagree": 1}, "mean_difference": -26.3, "mean_absolute_difference_as_percent_of_the_mean_size": 37.8, "mean_absolute_difference_in_changes_between_members_as_percent_of_their_mean_size": 81.5}}}, {"quantity": "the monoclinic phase's mean static permittivity", "methods_and_checks": ["DFT, for one domain at 0 K, from structures that the learned potential PET-MAD proposed. Each functional has its own relaxations. Against measurements, the static permittivity of stress-free cells in r²SCAN+rVV10 had errors of −31 to +145% (8 values) in HfO2 and its alloys and −11 to +27% (6 values) in ZrO2 and its alloys."], "members": [{"member": "n = 0 (Hf32O64)", "r²SCAN+rVV10": 17.3, "r²SCAN": 17.6, "PBEsol": 18.2, "LDA": 17.5, "HSE06": 17.0}, {"member": "n = 1 (Hf31VO63N)", "r²SCAN+rVV10": 17.9, "r²SCAN": 18.3, "PBEsol": 18.9, "LDA": 18.1, "HSE06": 17.5}, {"member": "n = 2 (Hf30V2O62N2)", "r²SCAN+rVV10": 18.3, "r²SCAN": 18.7, "PBEsol": 19.3, "LDA": 18.5, "HSE06": 17.9}, {"member": "n = 4 (Hf28V4O60N4)", "r²SCAN+rVV10": 21.2, "r²SCAN": 20.4, "PBEsol": 20.7, "LDA": 19.8, "HSE06": 18.9}], "agreement": {"margin": 0.2, "all methods": {"on_each_member's_sign": {"agree": 4, "disagree": 0}, "on_each_pair's_order": {"agree": 6, "disagree": 0}}, "r²SCAN against r²SCAN+rVV10": {"on_each_member's_sign": {"agree": 4, "disagree": 0}, "on_each_pair's_order": {"agree": 6, "disagree": 0}, "mean_difference": 0.075, "mean_absolute_difference_as_percent_of_the_mean_size": 2.5, "mean_absolute_difference_in_changes_between_members_as_percent_of_their_mean_size": 30.6}, "PBEsol against r²SCAN+rVV10": {"on_each_member's_sign": {"agree": 4, "disagree": 0}, "on_each_pair's_order": {"agree": 6, "disagree": 0}, "mean_difference": 0.6, "mean_absolute_difference_as_percent_of_the_mean_size": 4.6, "mean_absolute_difference_in_changes_between_members_as_percent_of_their_mean_size": 38.0}, "LDA against r²SCAN+rVV10": {"on_each_member's_sign": {"agree": 4, "disagree": 0}, "on_each_pair's_order": {"agree": 6, "disagree": 0}, "mean_difference": -0.2, "mean_absolute_difference_as_percent_of_the_mean_size": 2.7, "mean_absolute_difference_in_changes_between_members_as_percent_of_their_mean_size": 39.7}, "HSE06 against r²SCAN+rVV10": {"on_each_member's_sign": {"agree": 4, "disagree": 0}, "on_each_pair's_order": {"agree": 6, "disagree": 0}, "mean_difference": -0.85, "mean_absolute_difference_as_percent_of_the_mean_size": 4.6, "mean_absolute_difference_in_changes_between_members_as_percent_of_their_mean_size": 49.6}}}]}